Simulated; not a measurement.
{"material": "amorphous Ga₄₅Sn₂₈In₂₇ oxide", "family": "amorphous oxide semiconductors", "design": {"base": "Ga", "second": "In", "second_percent": 27, "third": "Sn", "third_percent": 28, "fourth": null, "fourth_percent": 0}, "nominal_atomic_percent": {"Ga": 17.05, "In": 10.23, "O": 62.12, "Sn": 10.61}, "method": "One cell of this glass, which learned potentials quenched from the melt and DFT then relaxed. One cell's values scatter about the glass's. Springs kept the hot anions from pairing. So fast a quench leaves more disorder than a real glass has, and the composition may really crystallise or unmix. VASP then calculated the cells in r²SCAN+rVV10 at one k-point, without spin. A cell counts as relaxed if no force is over 0.15 eV/Å. A learned potential proposes how the ions follow a strain or a field, and directions in which it slides are pinned. That can leave one cell's modulus a fifth too high. The moduli are Voigt's averages, an upper bound. Neighbours are counted within 1.32 times the cation's usual distance to its three nearest anions, and their means are over the cations. The mean bond length averages each kind of bond's median. The formation energy is from the elements' crystals and molecules, whose runs had their own cutoff and k-meshes, with no correction. The electrons' responses are plain r²SCAN's. ε∞ is from our DFT code, by perturbation theory on a 3×3×3 mesh, with the cells as VASP had relaxed them. The ions' part of κ is VASP's, with Born charges from a finite field at one k-point. The spectrum is VASP's, of independent electrons on a 3×3×3 mesh, with the empty bands raised by HSE06's shift. Tauc's line is fitted where α is 30,000 to 200,000 per cm, and no gap is given where it ends well below the cells' lowest transitions. The index is at 633 nm, from our DFT code's ε∞, with that spectrum's dispersion.", "check_against_measurements": {"summary": "Against measurements on dense films and bulk glasses of oxides and oxynitrides, this method's mean error, and its root-mean-square error in a change, were: density 1% low and 5% (45 cases); Young's modulus 18% low and 21% (29 cases); index 1% high and 3% (34 cases); dielectric constant κ 3% low and 37% (76 cases); Tauc gap 13% low and 23% (31 cases, and 1 with no value). Over amorphous materials of all sorts, they were 1% high and 2% for 50 bond lengths, and 1% high and 13% for 53 coordination numbers. No formation energy or thermal conductivity was compared. Those cases had ε∞ from VASP's finite field at one k-point, so the index and κ with our DFT code's ε∞ haven't been compared with measurements.", "properties": {"density": {"bar": "met", "least_change_taken_as_resolved": "12%"}, "Young's modulus": {"bar": "missed, with an error in a change of 21% (23% among films), against a bar of 11% and 64% for predicting no change", "least_change_taken_as_resolved": "26%"}, "refractive index": {"bar": "missed, with an error in a change of 4.1% among films, against a bar of 3.5% and 19% for predicting no change", "least_change_taken_as_resolved": "7%"}, "dielectric constant κ": {"bar": "missed, with an error in a change of 37% (45% among films), against a bar of 15% and 90% for predicting no change", "least_change_taken_as_resolved": "57%"}, "mean bond length": {"bar": "missed, with an error in a change of 2.7% among films, against a bar of 2% and 22% for predicting no change", "least_change_taken_as_resolved": "4%"}, "mean coordination number": {"bar": "missed, with an error in a change of 13% (15% among films), against a bar of 10% and 69% for predicting no change", "least_change_taken_as_resolved": "17%"}}}, "atoms_in_the_cell": {"Ga": 17, "In": 11, "O": 64, "Sn": 11}, "density_g_per_cm3": 6.275, "youngs_modulus_gpa": 136.271, "mean_coordination": 5.462, "mean_bond_length_angstrom": 2.044, "formation_energy_ev_per_atom": -1.863, "static_dielectric_constant": 14.164, "refractive_index": 2.084, "bulk_modulus_gpa": 112.37, "shear_modulus_gpa": 52.498, "electronic_dielectric_constant": 4.148, "hse06_gap_between_levels_at_gamma_ev": 2.41, "failures": [], "structure_from_the_learned_potential": {"cubic_cell_side_angstrom": 10.84, "positions_angstrom": {"Ga": [[10.783, 1.221, 9.789], [9.545, 7.081, 8.846], [1.536, 1.698, 7.389], [5.509, 4.702, 10.556], [0.833, 0.269, 1.624], [5.049, 1.874, 4.255], [10.436, 6.163, 0.956], [6.827, 7.555, 9.682], [4.899, 7.322, 1.36], [6.04, 4.923, 2.998], [0.906, 3.267, 1.591], [7.744, 10.618, 3.352], [5.207, 1.971, 6.952], [5.373, 7.145, 4.937], [8.552, 0.245, 7.196], [0.961, 9.368, 7.826], [5.664, 10.382, 8.075]], "In": [[6.356, 1.79, 1.56], [10.804, 9.996, 4.932], [9.981, 3.553, 6.581], [6.884, 5.041, 7.429], [3.578, 9.426, 10.161], [3.436, 2.041, 10.184], [0.903, 6.6, 6.605], [3.521, 4.335, 6.975], [1.97, 2.275, 4.384], [7.583, 7.575, 2.556], [4.134, 7.412, 7.859]], "O": [[6.683, 7.452, 0.641], [10.482, 5.248, 7.786], [5.572, 7.745, 3.1], [8.382, 3.697, 8.48], [6.674, 1.197, 8.073], [9.63, 7.143, 2.321], [7.214, 7.354, 4.919], [10.479, 10.689, 0.266], [3.726, 4.202, 10.351], [9.172, 1.573, 6.04], [9.919, 3.755, 4.428], [9.042, 0.52, 9.012], [5.297, 5.369, 1.406], [6.09, 3.089, 3.222], [1.588, 0.455, 5.701], [4.717, 5.469, 4.171], [4.477, 0.318, 9.467], [8.255, 1.517, 2.999], [2.59, 5.894, 8.231], [9.923, 6.901, 5.42], [1.46, 8.748, 6.02], [8.716, 9.713, 4.6], [1.17, 3.039, 6.125], [2.311, 3.794, 2.854], [3.888, 7.185, 10.361], [1.407, 1.842, 0.234], [3.05, 2.447, 8.11], [5.185, 6.088, 6.656], [8.061, 6.977, 7.741], [6.427, 1.703, 5.455], [4.78, 9.215, 0.995], [8.526, 8.48, 9.754], [10.509, 4.64, 2.002], [1.066, 7.205, 0.505], [9.528, 2.581, 10.649], [8.147, 9.545, 1.918], [7.929, 4.24, 5.849], [0.984, 4.532, 10.679], [3.048, 9.167, 3.568], [4.271, 1.411, 1.263], [1.056, 0.236, 8.526], [0.387, 9.703, 2.908], [2.369, 5.518, 5.608], [5.558, 8.68, 8.87], [9.917, 9.656, 6.875], [0.12, 2.584, 8.437], [0.703, 1.72, 2.743], [7.257, 0.635, 0.082], [4.497, 0.185, 6.686], [6.466, 3.139, 10.768], [6.231, 5.825, 9.309], [3.548, 0.792, 3.932], [2.271, 9.953, 1.12], [2.752, 8.935, 8.341], [5.917, 0.234, 3.118], [4.355, 8.383, 5.91], [7.793, 5.419, 3.07], [7.257, 9.775, 7.02], [3.146, 6.806, 2.058], [1.028, 6.631, 3.542], [5.362, 3.598, 7.762], [3.925, 2.815, 5.454], [0.308, 7.729, 8.368], [9.42, 5.884, 10.27]], "Sn": [[8.623, 10.061, 0.067], [1.631, 8.193, 2.307], [10.17, 4.138, 9.504], [7.735, 2.114, 9.565], [8.041, 2.673, 4.622], [9.779, 5.64, 3.737], [2.459, 5.831, 10.286], [2.766, 5.566, 3.635], [3.186, 9.937, 5.489], [4.063, 10.48, 2.301], [8.389, 8.275, 6.151]]}}, "structure_relaxed_by_dft": {"cubic_cell_side_angstrom": 10.813, "positions_angstrom": {"Ga": [[10.753, 1.211, 9.783], [9.542, 7.03, 8.799], [1.54, 1.703, 7.384], [5.47, 4.693, 10.506], [0.83, 0.27, 1.642], [5.051, 1.833, 4.24], [10.377, 6.15, 0.953], [6.839, 7.53, 9.644], [4.892, 7.309, 1.336], [6.034, 4.897, 2.97], [0.881, 3.25, 1.596], [7.727, 10.598, 3.338], [5.211, 1.975, 6.921], [5.36, 7.122, 4.92], [8.503, 0.256, 7.177], [0.96, 9.353, 7.819], [5.649, 10.347, 8.036]], "In": [[6.321, 1.777, 1.541], [10.763, 10.046, 4.943], [9.968, 3.548, 6.568], [6.864, 5.026, 7.394], [3.57, 9.426, 10.127], [3.433, 2.044, 10.162], [0.926, 6.595, 6.591], [3.505, 4.321, 6.963], [1.967, 2.285, 4.386], [7.567, 7.565, 2.56], [4.141, 7.385, 7.851]], "O": [[6.691, 7.415, 0.638], [10.442, 5.259, 7.783], [5.55, 7.748, 3.09], [8.354, 3.682, 8.45], [6.692, 1.184, 8.028], [9.614, 7.151, 2.329], [7.214, 7.307, 4.899], [10.445, 10.648, 0.288], [3.679, 4.199, 10.332], [9.186, 1.549, 5.998], [9.929, 3.739, 4.418], [9.023, 0.514, 8.998], [5.265, 5.353, 1.392], [6.071, 3.063, 3.201], [1.582, 0.484, 5.722], [4.714, 5.444, 4.149], [4.479, 0.337, 9.43], [8.253, 1.519, 2.96], [2.568, 5.884, 8.208], [9.905, 6.883, 5.428], [1.446, 8.746, 5.996], [8.695, 9.692, 4.592], [1.201, 3.085, 6.129], [2.308, 3.777, 2.835], [3.871, 7.176, 10.327], [1.392, 1.835, 0.259], [3.054, 2.45, 8.102], [5.163, 6.056, 6.627], [8.027, 6.957, 7.721], [6.451, 1.691, 5.434], [4.792, 9.207, 0.975], [8.534, 8.453, 9.716], [10.463, 4.624, 2.005], [1.04, 7.196, 0.507], [9.483, 2.574, 10.642], [8.126, 9.524, 1.903], [7.918, 4.228, 5.821], [0.958, 4.524, 10.653], [3.037, 9.116, 3.572], [4.238, 1.395, 1.266], [1.072, 0.24, 8.54], [0.386, 9.689, 2.933], [2.398, 5.536, 5.586], [5.552, 8.661, 8.861], [9.889, 9.633, 6.88], [0.113, 2.582, 8.419], [0.675, 1.715, 2.779], [7.213, 0.62, 0.071], [4.489, 0.194, 6.653], [6.412, 3.116, 10.719], [6.192, 5.816, 9.262], [3.517, 0.773, 3.927], [2.266, 9.917, 1.124], [2.771, 8.937, 8.291], [5.892, 0.222, 3.123], [4.37, 8.376, 5.905], [7.792, 5.388, 3.052], [7.223, 9.733, 6.981], [3.126, 6.797, 2.04], [1.021, 6.594, 3.542], [5.358, 3.586, 7.775], [3.94, 2.81, 5.44], [0.342, 7.706, 8.375], [9.351, 5.858, 10.249]], "Sn": [[8.593, 10.031, 0.052], [1.599, 8.167, 2.318], [10.125, 4.124, 9.488], [7.704, 2.107, 9.538], [8.047, 2.67, 4.585], [9.764, 5.633, 3.742], [2.428, 5.832, 10.26], [2.773, 5.547, 3.609], [3.175, 9.908, 5.485], [4.048, 10.43, 2.301], [8.375, 8.251, 6.133]]}}, "run_times": ["r²SCAN response to a field in our DFT code, 4 runs (100 to 103 atoms): 29 to 33 s each on one H100."]}